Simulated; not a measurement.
{"formula": "MgRuRhSn", "space_group": "F-43m", "property": "Mössbauer parameters", "of": {"nucleus": "99Ru"}, "method": {"name": "r²SCAN", "program": "dft", "known_error": "In our tests its isomer shifts missed 11 measured ones by 0.06 mm/s on average, of a range of 1.9."}, "notes": ["The parameters are for atoms at rest. Velocities are for the γ ray of 89.4 keV.", "The isomer shift is against Ru metal, from the density at the nucleus by a straight line that is fitted to the measured shifts of 11 sites. Four of those are complex ions, which we calculated in salts of our own choice.", "The values leave out spin–orbit coupling."], "values": {"sites": {"Ru": {"isomer_shift_mm_per_s": -0.7, "quadrupole_coupling_mm_per_s": 0}}}, "structure": {"cell": {"a": 6.277}, "sites": [["Mg", "4a", 0, 0, 0], ["Ru", "4c", 0.25, 0.25, 0.25], ["Rh", "4d", 0.75, 0.75, 0.75], ["Sn", "4b", 0.5, 0.5, 0.5]], "relaxed_in": "r²SCAN", "starting_structure": "a calculated one from the Open Quantum Materials Database"}, "ground_state": {"method": "r²SCAN", "program": "dft", "energy_above_hull_meV_per_atom": 0, "magnetic_order": "none"}, "notes_on_the_results": {"notes": ["By Löwdin's projections, Ru's d orbitals hold 7.85 electrons. These counts move charge from anions to cations, so they compare only between sites with like neighbours, and to about 0.03 electron."]}, "run_times": {"this_property": ["r²SCAN single point with electric field gradients, 2 runs (4 atoms): 17 s (19×19×19 k-mesh) and 35 s (25×25×25 k-mesh) on 4 vCPUs (AMD EPYC).", "r²SCAN single point (4 atoms, 15×15×15 k-mesh): 14 s on 4 vCPUs (AMD EPYC).", "Together these used 4.4 vCPU-minutes."]}}